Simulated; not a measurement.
{"formula": "ZrSi", "space_group": "Pnma", "property": "the formation energy and the cohesive energy", "method": {"name": "the RPA on formation and cohesion, starting from the crystal as relaxed in r²SCAN", "program": "VASP 6.6.1", "as_run": ["VASP calculated the energy by the RPA, with exact exchange, on r²SCAN's orbitals, for the structure that r²SCAN relaxed, and moved no atom."], "by_quantity": ["formation energy: RPA; from hcp Zr", "cohesive energy: RPA"], "in_general": "Exact exchange plus correlation in the random-phase approximation (RPA), on r²SCAN's orbitals, for the relaxed crystal, its elements and most free atoms, without vibrations. It takes metals and magnets. In our tests it missed 41 measured formation enthalpies by 0.05 eV per atom on average, and r²SCAN by 0.07. Twelve light insulators' cohesive energies were 0.1 to 0.4 eV per atom below the measurements in Goldzak et al. (2022). VASP gives the exchange and correlation energies. In a second check, our DFT code repeats them for the crystal and most elements, but no free atom. Our own scripts combine and extrapolate runs with several cutoffs, k-meshes, boxes and frozen cores.", "caveats": ["The error is judged from the changes with the k-mesh and from tests against a second program. The cohesive energy's error also has an allowance for the free atoms, which is largest, and partly a guess, for an open d shell. Both errors leave out the RPA's own error.", "The RPA's orbitals, r²SCAN's and not PBEsol's, were chosen here partly because they matched measured energies and volumes slightly better, in tests that may have included this crystal."]}, "notes": ["VASP calculated the energy by the RPA, with exact exchange, on r²SCAN's orbitals, for the structure that r²SCAN relaxed, and moved no atom.", "The exact exchange has a correction for the frozen outer core of Si, from separate runs with and without those shells in the valence.", "The error is judged from the changes with the k-mesh and from tests against a second program. The cohesive energy's error also has an allowance for the free atoms, which is largest, and partly a guess, for an open d shell. Both errors leave out the RPA's own error. Between two forms of one formula the elements cancel, which usually leaves an error of 0.01 to 0.025 eV per atom. The calculations went as far as 48 k-points for ZrSi, with reduced cutoffs on the finest mesh."], "values": {"formation_energy_by_the_RPA_in_eV_per_atom": "-0.93 (from hcp Zr)", "cohesive_energy_by_the_RPA_in_eV_per_atom": 6.13}, "structure": {"cell": {"a": 7.006, "b": 3.794, "c": 5.317}, "sites": [["Zr", "4c", 0.1755, 0.25, 0.125], ["Si", "4c", 0.0428, 0.25, 0.637]], "relaxed_in": "r²SCAN", "starting_structure": "a calculated one from the Materials Project"}, "notes_on_the_results": {"notes": ["Formation energy by the RPA: −0.93 ± 0.03 eV per atom, from hcp Zr (space group P6_3/mmc) and Si (space group Fd-3m), whose energies were found beforehand. Solid Zr and Si are as r²SCAN+rVV10 relaxed them.", "r²SCAN itself gives a formation energy of −0.980 eV per atom, from ω-Zr (space group P6/mmm, lower in r²SCAN than its usual form). From the RPA's forms of the elements it would give about −0.99.", "Cohesive energy by the RPA: 6.13 ± 0.14 eV per atom, from free atoms, without zero-point motion. For comparison, it gives 5.9 ± 0.3 for hcp Zr and 4.46 for Si, in eV per atom.", "r²SCAN itself gives a cohesive energy of 6.16 eV per atom. On the same structure as the RPA, exact exchange alone gives 3.1 eV per atom."], "on_the_method": {"uncertainty_of_the_calculation": {"formation energy": "0.03 eV per atom", "cohesive energy": "0.14 eV per atom"}}}, "run_times": {"this_calculation": ["Choice of k-meshes: 1 s on 4 vCPUs (AMD EPYC).", "VASP, r²SCAN ground state (8 atoms, 2,592 k-points): 10 min on 16 vCPUs (AMD EPYC).", "VASP, RPA@r²SCAN total energy with its ground state (8 atoms, 8 k-points, 460 eV cutoff, all bands, 307 eV response cutoff): 32 min on 32 vCPUs (AMD EPYC).", "VASP, EXX@r²SCAN energy with its ground state, 2 runs (8 atoms, 16 k-points): 76 s to 1.8 min each on 16 vCPUs (AMD EPYC).", "VASP, RPA@r²SCAN total energy at reduced cutoffs with its ground state (8 atoms, 8 k-points, 380 eV cutoff, bands to 206 eV, 140 eV response cutoff): 3.3 min on 16 vCPUs (AMD EPYC).", "VASP, RPA@r²SCAN total energy at reduced cutoffs with its ground state, 2 runs (8 atoms, 380 eV cutoff, bands to 206 eV, 140 eV response cutoff): 6.5 min (24 k-points) and 27 min (48 k-points) on 32 vCPUs (AMD EPYC).", "Together these used 40 vCPU-hours."]}}